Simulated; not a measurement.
{"formula": "Na2CuO2", "space_group": "Immm", "property": "altermagnetism and spin splitting", "method": {"name": "r²SCAN+U (U = 3 eV on Cu)", "program": "dft", "known_error": "Its classing of a given order agreed with a second analysis for all 137 antiferromagnets in our tests, so it is as sure as the calculated order and structure."}, "notes": ["These values belong to the calculated collinear order, which may well not be the real one, and another order would have others.", "In the calculated order, spins are opposed in half of the Cu–Cu pairs at 2.95 Å. The real crystal's pattern can be another.", "The remaining notes are on the crystal's structure and ground state.", "In our tests on ten oxides and oxychlorides of divalent Cu, the gap in r²SCAN with a U missed measured ones by 0.4 eV on average, and was from 1.0 too narrow to 0.4 too wide.", "r²SCAN+U can choose the wrong magnetic order, or give one to a crystal that really has none."], "caution": "The crystal's structure or ground state is in some doubt; see the notes after the results.", "structure": {"cell": {"a": 2.945, "b": 4.466, "c": 9.857}, "sites": [["Na", "4i", 0, 0, 0.3113], ["Cu", "2a", 0, 0, 0], ["O", "4j", 0.5, 0, 0.1324]], "relaxed_in": "r²SCAN+U (U = 3 eV on Cu)", "starting_structure": "a calculated one from the Materials Project"}, "values": {"is_altermagnet": false, "largest_spin_moment_within_a_sphere_μB": 0.63}, "ground_state": {"method": "r²SCAN+U", "program": "dft", "energy_above_hull_meV_per_atom": 14, "magnetic_order": "antiferromagnetic"}, "notes_on_the_results": {"notes": ["It isn't an altermagnet, since a translation takes one spin's atoms to the other's, which makes the two spins' bands the same at every k-point. None of the orders that were searched is one.", "The remaining notes are on the crystal's structure and ground state.", "The crystal lies 14 meV per atom above another structure of this formula, one from the Materials Project in space group Cmc2_1."]}}